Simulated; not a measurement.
{"formula": "BaTcO4I", "space_group": "C2/m", "property": "spin–orbit splittings at the band edges", "method": {"name": "r²SCAN with spin–orbit coupling", "program": "dft", "known_error": "In our tests on 11 semiconductors with no atom heavier than tellurium, r²SCAN's split-off energies were typically 5% under the measured ones (in Carrier and Wei, arXiv:cond-mat/0403409), while its gaps are usually too narrow, and its spin splittings have had only one test against measurement (Sakano et al., arXiv:1205.3005)."}, "notes": ["The bands, and so the gap, were made self-consistent with spin–orbit coupling, with no atom moved.", "The crystal has an inversion, which with time reversal keeps every level twofold, so no band's spins are split.", "Coordinates of k are in the reciprocal axes of the conventional cell."], "caution": "The crystal's structure or ground state is in some doubt; see the notes after the results.", "values": {"r²SCAN_gap_without_the_coupling_eV": 0.62, "r²SCAN_gap_with_the_coupling_eV": 0.56, "valence_top_at": "near k = (1, 0.08, 0)", "conduction_bottom_at": "zone-boundary point k = (0.5, 0.5, −0.5)", "valence_spin_splitting_meV": 0, "valence_spin_splitting_coefficient_α_eV_Å": 0, "conduction_spin_splitting_meV": 0, "conduction_spin_splitting_coefficient_α_eV_Å": 0}, "structure": {"cell": {"a": 11.544, "b": 7.834, "c": 7.532, "beta": 99.54}, "sites": [["Ba", "4i", 0.2359, 0, 0.1669], ["Tc", "4i", 0.3788, 0, 0.7563], ["O", "4i", 0.3173, 0, 0.5336], ["O", "4i", 0.4722, 0, 0.227], ["O", "8j", 0.1618, 0.3241, 0.1313], ["I", "4i", 0.0559, 0, 0.7535]], "relaxed_in": "r²SCAN+rVV10", "starting_structure": "a calculated one from the Alexandria database"}, "ground_state": {"method": "r²SCAN+rVV10", "program": "dft", "energy_above_hull_meV_per_atom": 40, "magnetic_order": "none"}, "notes_on_the_results": {"notes": ["Without the coupling, neither edge is a threefold level that lies clear of the other bands, so no split-off energy is given.", "The remaining notes are on the crystal's structure and ground state.", "At its size, the gap in r²SCAN+rVV10 is typically 20 to 40% too narrow, by our tests, and can be under half the real one."]}, "run_times": {"this_property": ["r²SCAN single point (14 atoms, 30 k-points): 15 s on 4 vCPUs (Intel Xeon).", "r²SCAN single point (14 atoms, 135 k-points): 6 s on 16 vCPUs (AMD EPYC).", "r²SCAN single point with band energies, 2 runs (14 atoms, 72 k-points): 7 s (bands at 36 k-points) and 26 s (bands at 122 k-points) on 16 vCPUs.", "r²SCAN single point with band energies (14 atoms, 72 k-points, bands at 9 k-points): 31 s on 4 vCPUs (Intel Xeon).", "r²SCAN+SOC single point with band energies (14 atoms, 48 k-points, with a search for the band edges over many further k-points): 26 s on 16 vCPUs (Intel Xeon).", "Together these used 20 vCPU-minutes."]}}